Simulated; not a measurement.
{"formula": "LaNi2P2", "space_group": "I4/mmm", "property": "surface energy and work function", "of": {"face": "(1 0 3)", "termination": "Ni, with P at 0.48 Å beneath it as cut"}, "method": {"name": "r²SCAN on a slab", "program": "dft", "known_error": "In our r²SCAN tests, work functions were 0.2 eV too low on average and up to 0.7 (37 faces of 16 crystals), and five elements' mean surface energies within 21% of measurement; compounds' are untested."}, "notes": ["The slab has no spin, so any moment that Ni would take up at the face is left out.", "The surface stress is rough: in our test on one face of a metal, it went from 0.8 to 1.9 N/m with the mesh and the thickness.", "The slab is bare and stoichiometric. A learned potential (PET-OMat) chose its cut and starting positions, from which r²SCAN relaxed it. A reconstruction may have been missed, and no other thickness was tried."], "caution": "The crystal's structure or ground state is in some doubt; see the notes after the results.", "values": {"surface_energy_J_per_m2": 0.86, "work_function_eV": 3.39, "tensile_surface_stress_averaged_over_directions_N_per_m": 0.8, "outer_atoms_move_out_from_slab_middle_A": {"Ni": -0.62}}, "structure": {"cell": {"a": 3.902, "c": 10.529}, "sites": [["La", "2a", 0, 0, 0], ["Ni", "4d", 0, 0.5, 0.25], ["P", "4e", 0, 0, 0.3559]], "relaxed_in": "r²SCAN", "starting_structure": "a measured one from the Crystallography Open Database", "slab": {"atoms": 30, "thickness_A": 15.7, "surface_cell": {"a": 3.9, "b": 8.11, "gamma": 103.9}}}, "ground_state": {"method": "r²SCAN", "program": "dft", "energy_above_hull_meV_per_atom": 14, "magnetic_order": "none"}, "notes_on_the_results": {"notes": ["The cut breaks 19.5 La–Ni (3.28 Å), 13.0 La–P (3.15 Å), 6.5 Ni–Ni (2.76 Å), 6.5 Ni–P (2.25 Å) and 3.3 La–La (3.90 Å) bonds per nm², for the two new faces together.", "The remaining notes are on the crystal's structure and ground state.", "Its cell's c ends 9% longer than in the measured structure from which it began, which is beyond the usual error."]}, "run_times": {"this_property": ["The learned potential PET-OMat, first guess at the structure, which DFT may not use (5 atoms): 9 s on 4 vCPUs (AMD EPYC).", "The learned potential PET-OMat, screening and relaxations of candidate slabs, 3 runs (at most 112 atoms): from 39 s (1 face) to 2.4 min (12 faces) on 16 vCPUs (AMD EPYC), summing to 3.7 min.", "r²SCAN relaxation in a fixed cell, 4 runs (cell with vacuum): from 35 s (20 atoms, 100 k-points, 6 steps) to 1.7 min (30 atoms, 50 k-points, 5 steps) on 16 vCPUs (AMD EPYC), summing to 4.7 min.", "r²SCAN single point, 5 runs: from 35 s (20 atoms, 196 k-points, cell with vacuum) to 70 s (30 atoms, 98 k-points, cell with vacuum) on 16 vCPUs (AMD EPYC), summing to 3.9 min.", "r²SCAN single point, 2 runs (5 atoms): 61 s (3,528 k-points) and 73 s (2,450 k-points) on 4 vCPUs (AMD EPYC).", "Together these used 3.4 vCPU-hours.", "These runs were for 4 cuts of its faces together."]}}